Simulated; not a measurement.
{"material": "amorphous Zr₆₄Lu₁₈La₁₃Hf₅ oxide", "nominal_atomic_percent": {"Hf": 1.76, "La": 4.57, "Lu": 6.33, "O": 64.85, "Zr": 22.5}, "how_its_cells_were_made": "The learned potential PET-MAD-S 1.6 cooled 6 melts of about 99 atoms (starting temperature 3600 to 4500 K) at 82 to 240 K/ps, with its pressure corrected to DFT's, to 45% of their starting temperature, and then to 300 K in a few ps. VASP, in r²SCAN+rVV10 without spin, then relaxed each glass's atoms and volume at 0 K. Springs kept the hot anions from pairing. So fast a quench leaves more disorder than a real glass has, and the composition may really crystallise or unmix.", "cell": "Number 4 of 6. One cell's values scatter about the glass's.", "atoms_in_the_cell": {"Hf": 2, "La": 5, "Lu": 7, "O": 66, "Zr": 22}, "structure": {"method": "A learned potential's quench, last relaxed in r²SCAN+rVV10 by our DFT code.", "cubic_cell_side_angstrom": 11.198, "positions_angstrom": {"Hf": [[4.65, 7.66, 9.45], [2.84, 4.81, 3.36]], "La": [[9.86, 8.9, 0.54], [1.81, 9.81, 9.43], [9.47, 5.25, 10.93], [1.86, 11.0, 1.98], [7.01, 10.53, 9.31]], "Lu": [[6.79, 5.82, 7.76], [3.88, 7.83, 4.18], [7.0, 8.76, 6.38], [0.85, 9.88, 5.44], [7.17, 0.89, 1.14], [6.24, 3.69, 10.64], [3.8, 4.31, 8.17]], "O": [[2.49, 11.1, 5.94], [8.57, 10.49, 2.03], [10.47, 7.17, 9.85], [3.35, 10.6, 0.16], [0.05, 10.01, 7.44], [2.5, 2.73, 7.22], [0.42, 7.36, 7.6], [10.75, 6.86, 4.83], [7.0, 5.48, 0.34], [10.68, 4.52, 8.64], [9.59, 2.14, 3.47], [7.7, 11.13, 4.38], [3.41, 5.95, 5.13], [8.64, 10.03, 7.42], [1.22, 4.63, 4.9], [3.86, 0.18, 8.63], [1.98, 4.14, 9.64], [5.45, 4.28, 6.8], [3.1, 8.92, 2.33], [2.55, 7.3, 9.96], [6.22, 7.9, 8.18], [5.07, 9.12, 5.42], [4.48, 7.3, 0.57], [9.75, 4.63, 4.27], [10.89, 2.73, 6.55], [8.53, 8.85, 9.79], [8.39, 4.77, 6.5], [10.89, 0.54, 1.46], [0.98, 3.94, 2.55], [2.15, 8.27, 5.38], [2.22, 5.62, 7.59], [5.85, 10.72, 2.11], [3.13, 4.88, 1.31], [6.83, 3.01, 4.5], [4.43, 3.06, 9.76], [7.37, 5.51, 3.45], [8.15, 8.29, 4.54], [10.18, 1.73, 8.69], [4.79, 5.74, 3.14], [0.21, 10.02, 3.39], [6.5, 6.49, 5.71], [8.54, 0.67, 10.75], [4.77, 1.04, 5.58], [7.19, 2.96, 1.39], [2.63, 1.94, 0.77], [9.67, 4.44, 1.77], [10.09, 6.98, 1.75], [1.18, 8.82, 0.51], [3.92, 3.39, 4.34], [11.04, 3.02, 10.87], [10.42, 0.28, 5.3], [8.69, 7.29, 7.09], [1.47, 1.69, 4.13], [0.85, 5.75, 0.22], [7.57, 8.07, 1.55], [5.49, 9.22, 10.44], [7.8, 4.09, 9.19], [5.53, 8.26, 2.86], [10.81, 10.35, 9.98], [3.64, 8.81, 8.08], [8.19, 1.71, 6.96], [5.8, 1.12, 10.79], [1.48, 1.17, 9.59], [5.14, 5.69, 9.22], [6.24, 10.81, 7.06], [1.77, 6.59, 2.91]], "Zr": [[5.63, 4.78, 4.86], [9.11, 3.47, 7.74], [1.65, 3.71, 0.56], [1.01, 6.11, 9.2], [2.99, 1.93, 5.46], [1.45, 6.47, 5.93], [4.72, 9.37, 1.12], [9.88, 0.35, 7.17], [0.88, 2.81, 8.55], [4.21, 10.36, 6.84], [9.86, 8.45, 8.29], [6.77, 1.21, 5.57], [8.27, 3.7, 2.96], [10.51, 1.03, 10.7], [6.25, 6.54, 1.82], [8.75, 6.36, 5.16], [3.77, 1.24, 10.32], [11.0, 5.78, 2.9], [9.89, 0.13, 3.3], [7.2, 9.37, 3.12], [2.28, 7.2, 0.93], [11.19, 3.03, 4.57]]}}, "density": {"method": "The volume that VASP's r²SCAN+rVV10 gave after the learned potential's quench.", "known_error": "It was 4% from the measured density (root mean square) in 45 oxide glasses and dense films.", "g_per_cm3": 6.31}, "thermal_conductivity": {"method": "Calculated by the harmonic theory of Allen and Feldman, in r²SCAN+rVV10 without spin, by our plane-wave PAW DFT code. That relaxed the cell's atoms again at its volume, to 0.003 eV/Å, and found its force constants by perturbation theory, at 500 eV and Γ. They were interpolated to 4×4×4 wavevectors, with the long-ranged forces of the Born charges. A mode's diffusivity sums its couplings to the others by the heat flux, and we gave that sum's delta function a Gaussian's standard deviation of 1 meV, which is four spacings of the lower half of the modes. The modes have Bose–Einstein statistics, and the structure is frozen at every temperature. Anharmonicity, the long free paths of sound waves, any electrons' heat and a film's interfaces are left out.", "known_error": "It usually reads low, and it failed its check on films. For about 55 bulk oxide glasses at room temperature, it gave a median 0.8 of the measured value, and 0.65 to 1.1 for eight in ten. About a quarter of those were measured as diffusivities, which we multiplied by our own heat capacities. For 19 oxide and nitride films the median was 0.8 too, but that range was 0.5 to 1.6, and it predicted the changes between one laboratory's films no better than assuming none. In–Zn and In–Ga–Zn oxides read 0.45 to 0.75, and no oxide of Hf or Zr could be checked. Other temperatures are nearly unchecked, and the cold values can be much lower still, as Si₃N₄'s was at 100 K.", "at_300_k_w_per_m_k": 0.837, "along_x_y_and_z_at_300_k_w_per_m_k": [0.884, 0.812, 0.816], "by_temperature_w_per_m_k": {"100 K": 0.427, "150 K": 0.589, "200 K": 0.703, "250 K": 0.782, "300 K": 0.837, "400 K": 0.904, "500 K": 0.941, "600 K": 0.962}}, "dielectric_response": {"method": "Perturbation theory in r²SCAN+rVV10 by our DFT code, on a shifted 2×2×2 mesh, with the ions' part from the harmonic modes at Γ. One soft mode can dominate that part in a cell.", "known_error": "These weren't themselves checked against measurements. In 356 oxide cells both constants were a median 2% above those of a method in VASP, whose static constant erred by about 25% against measured oxides. That one was 1.6 to 1.8 times too high for five of nine films with much La or Zr, and only 0.4 to 0.6 of the four highest measured constants, those of Nb₂O₅, SrTa₂O₆, LaLuO₃ and a bismuth borate.", "electronic_dielectric_constant": 4.33, "static_dielectric_constant": 24.3, "mean_born_charges_e": {"Hf": 4.69, "La": 4.23, "Lu": 3.7, "O": -2.53, "Zr": 5.04}}, "notes_on_the_results": {"remarks": ["1 of the 6 melts showed Bragg peaks at first, and ended amorphous only when cooled again, faster."]}, "run_times": ["r²SCAN+rVV10 relaxation, perturbation theory with a field and Allen–Feldman sums in our DFT code (102 atoms): 827 s on 16 vCPUs (AMD EPYC)."]}